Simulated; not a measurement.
{"material": "amorphous SiO₂/largely crystalline HfO₂ with an oxide layer of 75% Ba and 25% Gd", "family": "dipole layers between amorphous silica and largely crystalline hafnia", "design": {"dopant": "Gd", "codopant": "Ba", "share": 75}, "added_cations_1e14_per_cm2": {"Ba": 5.44, "Gd": 1.81}, "method": "Learned potentials made this structure. NEP89 quenched the two films, and PET-MAD relaxed them, and then, with every mass set to 25 u, melted the middle of the stack at 5000 K, held it at 3200 K for 4.5 ps, cooled it to 1400 K in 9 ps and then to 100 K, and relaxed it. r²SCAN in VASP at 420 eV (PAW, Γ point, dipole correction) then relaxed it for up to 12 steps, towards 0.12 eV/Å. Atoms tagged 0 stayed where the potentials put them, and those tagged 2 moved as one body. A threshold shift is the vacuum step of a blank, which is the same stack with a layer of HfO₂, less this stack's. The learned potential is poor for open 4f shells, so it melted Y in place of Gd, and only the DFT relaxation tells the two apart. There Gd is trivalent, with its 4f electrons held in the core, so their levels are left out of the gap. Our DFT code has no PAW file of Eu, Gd or Yb with 4f in the core, so VASP calculated these cells. The undoped ones are our DFT code's.", "check_against_measurements": "This method missed its check: for six elements, differences between mean shifts were 0.32 V off, where 0.25 was allowed and predicting no change gives 0.44. That supports a large change's direction, and not its size. The other quantities are unchecked. No measured shift was compared for Ba. Measured with Gd alone, in other stacks: about −0.35 V from a cap of unknown dose, though +0.11 V without the gate's silicon overlayer (Caraveo-Frescas et al., Applied Physics Letters, 2012).", "limits": "There is no silicon channel, gate metal or fixed charge, and the layer was put at the interface by hand. The potentials have no explicit long-range electrostatics. PET-MAD's energies favour large dipoles more than r²SCAN's do, so it probably exaggerates differences between layers. The slab's free faces can set its gap. The melt's height is fixed by an assumed volume for each oxide, which the added thickness mostly repeats.", "note": "This is one small glass. Its step scatters from glass to glass by 0.6 to 1.2 V, depending on the layer, so only the mean of many is a prediction. A state's shares are of its weight inside VASP's PAW spheres, and another division would give other shares.", "zero_of_the_shifts": "The blank only adds HfO₂ to HfO₂, which should shift nothing, yet its vacuum step lies 0.26 ± 0.05 V from that of the stack with no layer, for an unknown cause. So the zero of these shifts is unsure by about that much, and those from the blank were mostly more negative than the measured ones.", "threshold_shift_of_all_cells_V": {"mean": -1.005, "standard_error": 0.079, "cells": 126, "mean_from_the_stack_with_no_layer": -0.74}, "r2SCAN": {"vacuum_step_hafnia_less_silica_eV": 1.837, "slab_gap_eV": 0.699, "highest_filled_state_shares": {"O": 0.91, "Si": 0.0, "Hf": 0.08, "Ba": 0.0, "Gd": 0.02}, "lowest_empty_state_shares": {"O": 0.58, "Si": 0.42, "Hf": 0.0, "Ba": 0.0, "Gd": 0.0}, "threshold_shift_V": -3.233, "largest_force_left_eV_per_angstrom": 0.229, "dopants": {"Ba": {"effective_coordination_number": 4.96, "oxygen_bond_angstrom": 2.706, "share_of_its_oxygens_on_Si": 0.35, "share_of_its_oxygens_on_Hf": 0.74}, "Gd": {"effective_coordination_number": 6.25, "oxygen_bond_angstrom": 2.278, "share_of_its_oxygens_on_Si": 0.0, "share_of_its_oxygens_on_Hf": 1.0}}, "Si_O_Si_bridges": 44, "oxygens_on_one_Si": 7, "O_O_bonds": 0}, "structure_from_the_learned_potentials": {"cell_angstrom": [10.5, 10.5, 30.0], "elements": "O O Si O Si O O O O O Si Si O O O O O O O Si O O Si O O O O O Si O O O O Si O Si O Si O O Si O O O Si O O O Si O Si Si Si Si Si O O O O O O O O O Si Si Si Si O Si O Si O O O Hf O O O O O O O Hf Hf O O O O O Hf Hf O O O O O O Hf Hf O O Hf O Hf O O Hf Hf O Hf Hf O O Hf O Hf O O Hf O O O O O O Hf O Hf O O Hf O O O Hf O Hf Hf O O Hf Hf O O Ba Ba Ba O Ba Ba O O O Gd O O O O Gd Ba", "tags": "11101100100001111100010011001010101110101001101101000000001100000111111121221212111222211121221111211111122112211222122221212222112211121122211211111111111111111", "positions_angstrom": [[2.829, 2.661, 12.696], [0.226, 7.334, 10.194], [2.352, 0.443, 9.693], [2.556, 7.418, 8.915], [1.772, 1.481, 12.29], [7.943, 1.194, 13.015], [2.048, 0.667, 8.088], [3.734, 3.728, 6.155], [1.518, 9.576, 10.032], [0.396, 8.59, 7.871], [4.088, 7.032, 8.565], [5.14, 9.681, 7.036], [4.251, 5.845, 7.478], [2.068, 0.012, 12.786], [6.484, 6.305, 11.978], [8.885, 3.619, 13.235], [1.151, 9.13, 15.748], [1.926, 6.902, 12.135], [7.866, 5.01, 7.766], [4.957, 4.532, 6.839], [5.914, 10.472, 8.238], [8.302, 10.452, 9.524], [1.022, 4.642, 8.729], [4.654, 8.32, 7.775], [6.349, 1.366, 10.452], [6.129, 9.216, 10.382], [7.579, 8.41, 8.066], [7.849, 2.363, 8.505], [9.114, 2.245, 12.492], [9.134, 9.117, 5.994], [0.145, 1.723, 12.768], [1.551, 3.405, 7.817], [6.811, 4.466, 10.081], [1.189, 8.236, 9.219], [8.101, 5.86, 14.051], [0.77, 6.226, 11.345], [5.957, 7.355, 14.375], [7.139, 3.821, 8.585], [4.472, 4.587, 11.591], [9.204, 5.132, 5.623], [4.239, 3.573, 12.895], [6.347, 9.361, 5.961], [3.873, 10.435, 6.363], [1.119, 4.889, 10.254], [7.163, 7.035, 13.32], [7.524, 7.031, 5.88], [8.109, 8.262, 12.958], [1.685, 1.584, 10.612], [2.306, 0.413, 6.505], [3.905, 0.238, 10.143], [7.704, 5.474, 6.217], [7.001, 9.549, 9.061], [0.225, 5.644, 6.01], [2.143, 3.384, 6.275], [7.676, 8.526, 6.441], [5.615, 3.677, 8.056], [6.231, 4.824, 5.811], [2.024, 1.841, 5.771], [4.936, 6.487, 9.832], [8.924, 2.193, 10.866], [0.423, 7.21, 5.554], [0.58, 5.734, 7.604], [1.295, 9.807, 5.839], [1.266, 4.502, 5.446], [0.193, 8.676, 6.279], [5.692, 5.43, 10.884], [9.507, 5.093, 13.697], [7.861, 1.488, 9.882], [10.037, 5.708, 12.228], [6.259, 1.301, 13.263], [5.422, 0.103, 12.471], [5.366, 0.105, 10.856], [9.159, 6.93, 22.72], [9.27, 2.774, 18.839], [7.41, 9.683, 24.493], [5.662, 8.394, 24.113], [2.078, 0.198, 18.965], [2.164, 4.411, 22.53], [6.959, 9.578, 16.493], [3.913, 2.001, 24.552], [7.808, 8.225, 19.993], [0.07, 4.99, 14.856], [7.011, 2.037, 17.176], [9.166, 3.152, 24.118], [0.411, 0.567, 23.019], [5.667, 4.402, 22.533], [0.415, 2.001, 24.546], [3.798, 8.142, 20.398], [0.449, 3.066, 20.636], [7.121, 3.059, 20.226], [9.16, 8.395, 24.112], [9.286, 9.505, 20.431], [3.907, 9.685, 24.487], [7.411, 7.243, 24.54], [5.653, 7.957, 18.545], [5.732, 0.498, 18.78], [3.887, 5.64, 20.83], [7.359, 5.572, 20.884], [7.411, 5.812, 23.013], [7.617, 1.543, 19.055], [7.542, 0.323, 20.841], [9.039, 5.561, 18.831], [5.816, 7.882, 16.407], [5.628, 5.311, 18.77], [2.18, 9.27, 20.39], [3.908, 7.245, 24.539], [3.911, 4.44, 24.485], [9.283, 4.29, 20.361], [5.626, 0.561, 16.64], [0.407, 9.686, 24.484], [3.91, 5.814, 23.013], [0.459, 1.631, 19.113], [2.533, 8.375, 18.197], [7.415, 1.998, 24.554], [3.912, 0.567, 23.025], [0.413, 4.441, 24.481], [3.852, 6.806, 18.765], [5.665, 9.653, 22.535], [2.162, 6.933, 22.715], [5.666, 3.149, 24.12], [2.164, 1.681, 22.731], [2.259, 5.536, 18.655], [5.661, 6.927, 22.723], [4.287, 6.586, 16.729], [2.159, 9.657, 22.529], [9.164, 4.406, 22.53], [2.164, 3.152, 24.116], [5.664, 1.678, 22.738], [2.104, 4.342, 20.323], [3.724, 1.322, 16.957], [9.162, 1.681, 22.734], [7.413, 0.564, 23.026], [0.405, 5.52, 20.892], [0.383, 0.38, 20.881], [3.854, 0.215, 20.922], [2.16, 8.397, 24.109], [3.96, 3.175, 20.538], [5.574, 4.331, 20.516], [0.41, 5.816, 23.008], [7.416, 4.439, 24.488], [9.155, 9.656, 22.533], [7.302, 6.572, 18.96], [2.376, 10.065, 16.976], [0.412, 7.245, 24.535], [0.835, 1.183, 16.99], [0.369, 6.963, 17.644], [6.275, 4.443, 15.959], [2.058, 3.485, 16.144], [4.156, 4.198, 14.348], [3.2, 8.243, 13.963], [9.318, 0.088, 16.016], [2.042, 2.912, 18.754], [9.229, 0.168, 18.73], [0.385, 8.367, 20.04], [5.709, 9.363, 20.318], [6.01, 1.243, 14.805], [5.622, 2.68, 12.719], [7.348, 6.66, 16.935], [4.26, 9.433, 16.13], [3.793, 1.559, 19.222], [10.077, 9.326, 12.17]]}, "structure_after_r2SCAN": {"cell_angstrom": [10.5, 10.5, 30.0], "elements": "O O Si O Si O O O O O Si Si O O O O O O O Si O O Si O O O O O Si O O O O Si O Si O Si O O Si O O O Si O O O Si O Si Si Si Si Si O O O O O O O O O Si Si Si Si O Si O Si O O O Hf O O O O O O O Hf Hf O O O O O Hf Hf O O O O O O Hf Hf O O Hf O Hf O O Hf Hf O Hf Hf O O Hf O Hf O O Hf O O O O O O Hf O Hf O O Hf O O O Hf O Hf Hf O O Hf Hf O O Ba Ba Ba O Ba Ba O O O Gd O O O O Gd Ba", "tags": "11101100100001111100010011001010101110101001101101000000001100000111111121221212111222211121221111211111122112211222122221212222112211121122211211111111111111111", "positions_angstrom": [[2.736, 2.882, 12.523], [0.218, 7.273, 10.11], [2.327, 0.446, 9.705], [2.556, 7.418, 8.915], [1.741, 1.614, 12.198], [7.84, 1.317, 13.033], [2.048, 0.667, 8.088], [3.734, 3.728, 6.155], [1.527, 9.565, 10.04], [0.396, 8.59, 7.871], [4.088, 7.032, 8.565], [5.14, 9.681, 7.036], [4.251, 5.845, 7.478], [2.176, 0.214, 12.734], [6.612, 6.391, 11.895], [8.964, 3.601, 13.343], [0.958, 9.096, 15.419], [1.852, 6.848, 12.103], [7.866, 5.01, 7.766], [4.957, 4.532, 6.839], [5.914, 10.472, 8.238], [8.29, 10.476, 9.478], [1.022, 4.642, 8.729], [4.654, 8.32, 7.775], [6.327, 1.373, 10.417], [6.107, 9.233, 10.371], [7.579, 8.41, 8.066], [7.849, 2.363, 8.505], [9.085, 2.262, 12.5], [9.134, 9.117, 5.994], [0.124, 1.754, 12.704], [1.551, 3.405, 7.817], [6.828, 4.492, 10.063], [1.189, 8.236, 9.219], [8.097, 5.837, 14.011], [0.694, 6.203, 11.282], [5.967, 7.296, 14.284], [7.139, 3.821, 8.585], [4.488, 4.753, 11.538], [9.204, 5.132, 5.623], [4.17, 3.697, 12.779], [6.347, 9.361, 5.961], [3.873, 10.435, 6.363], [1.101, 4.846, 10.252], [7.249, 7.086, 13.29], [7.524, 7.031, 5.88], [8.246, 8.294, 13.039], [1.65, 1.657, 10.515], [2.306, 0.413, 6.505], [3.89, 0.262, 10.116], [7.704, 5.474, 6.217], [7.001, 9.549, 9.061], [0.225, 5.644, 6.01], [2.143, 3.384, 6.275], [7.676, 8.526, 6.441], [5.615, 3.677, 8.056], [6.231, 4.824, 5.811], [2.024, 1.841, 5.771], [5.006, 6.547, 9.789], [8.856, 2.268, 10.877], [0.423, 7.21, 5.554], [0.58, 5.734, 7.604], [1.295, 9.807, 5.839], [1.266, 4.502, 5.446], [0.193, 8.676, 6.279], [5.767, 5.52, 10.855], [9.516, 5.128, 13.654], [7.852, 1.489, 9.889], [9.957, 5.653, 12.127], [6.162, 1.405, 13.219], [5.408, 0.167, 12.451], [5.336, 0.12, 10.849], [8.988, 6.805, 22.562], [9.077, 2.595, 18.818], [7.238, 9.557, 24.336], [5.491, 8.268, 23.956], [1.942, -0.041, 18.719], [1.993, 4.285, 22.372], [6.865, 9.537, 16.26], [3.742, 1.875, 24.394], [7.679, 8.065, 19.841], [0.162, 5.202, 14.743], [6.929, 1.859, 17.031], [8.995, 3.026, 23.96], [0.24, 0.441, 22.861], [5.496, 4.276, 22.375], [0.244, 1.875, 24.389], [3.509, 8.059, 20.004], [0.335, 2.934, 20.474], [6.683, 2.826, 19.979], [8.989, 8.269, 23.954], [9.111, 9.375, 20.273], [3.736, 9.559, 24.33], [7.24, 7.117, 24.382], [5.534, 7.785, 18.368], [5.575, 0.297, 18.553], [3.712, 5.566, 20.647], [7.196, 5.394, 20.72], [7.24, 5.686, 22.856], [7.432, 1.375, 18.928], [7.379, 0.167, 20.68], [8.863, 5.354, 18.671], [5.836, 7.827, 16.301], [5.492, 5.176, 18.582], [1.954, 9.207, 20.312], [3.737, 7.119, 24.382], [3.74, 4.314, 24.328], [9.192, 4.173, 20.247], [5.454, 0.451, 16.456], [0.236, 9.56, 24.326], [3.739, 5.688, 22.856], [0.296, 1.468, 18.957], [2.385, 8.07, 17.612], [7.244, 1.873, 24.397], [3.741, 0.441, 22.868], [0.242, 4.316, 24.323], [3.667, 6.669, 18.479], [5.494, 9.527, 22.377], [1.991, 6.807, 22.558], [5.495, 3.023, 23.962], [1.993, 1.555, 22.574], [2.124, 5.365, 18.431], [5.49, 6.801, 22.566], [4.34, 6.378, 16.489], [1.988, 9.531, 22.372], [8.992, 4.28, 22.372], [1.993, 3.027, 23.958], [5.493, 1.552, 22.58], [1.961, 4.219, 20.156], [3.56, 1.202, 16.741], [8.991, 1.555, 22.576], [7.242, 0.438, 22.869], [0.25, 5.4, 20.717], [0.251, 0.24, 20.717], [3.664, 0.077, 20.779], [1.989, 8.271, 23.951], [3.738, 3.084, 20.393], [5.36, 4.239, 20.36], [0.239, 5.69, 22.85], [7.245, 4.313, 24.33], [8.984, 9.53, 22.375], [7.167, 6.407, 18.849], [2.259, 9.88, 16.701], [0.241, 7.12, 24.378], [0.657, 1.096, 16.846], [0.1, 6.835, 17.451], [6.237, 4.34, 15.948], [1.939, 3.256, 16.132], [4.054, 4.376, 14.215], [3.244, 6.986, 14.307], [9.044, 0.236, 15.856], [1.875, 2.751, 18.604], [9.082, 0.023, 18.58], [0.228, 8.276, 19.818], [5.523, 9.195, 20.162], [5.837, 1.424, 14.751], [5.526, 2.775, 12.626], [7.349, 6.614, 16.825], [4.196, 9.286, 15.998], [3.66, 1.42, 19.077], [10.711, 9.036, 12.96]]}, "run_times": ["melt and quench of 2 cells with the learned potential PET-MAD, 64 runs (161 atoms): 1,948 to 7,378 s each on 4 vCPUs (AMD EPYC, Intel Xeon).", "r²SCAN relaxation in VASP, 126 runs (161 atoms): 1,208 to 7,001 s each on 16 vCPUs (AMD EPYC, Intel Xeon).", "HSE06 single point in VASP, 4 runs (161 atoms): 1,937 to 2,268 s each on 16 vCPUs (AMD EPYC)."]}